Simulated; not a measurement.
{"formula": "Fr3LaCl6", "space_group": "P4_2/m", "property": "electric field gradients and quadrupole couplings", "method": {"name": "r²SCAN+rVV10", "program": "dft", "known_error": "In our tests on 74 crystals, 83 quadrupole couplings of various elements lay typically 10% from the measured ones, and within 25% four times in five, though small ones can be far off."}, "notes": ["The gradients are for atoms at rest. Vzz is the tensor's principal value of largest size. A coupling is the size of eQVzz/h, for the isotope's tabulated quadrupole moment Q (Stone, IAEA, INDC(NDS)-0833, 2021). A site's number counts its element's sites in the structure's order.", "We haven't compared a gradient at Fr1 and Fr2 with measurement, so the known error doesn't cover it.", "The values leave out spin–orbit coupling.", "The remaining notes are on the crystal's structure and ground state.", "Nearly all the compounds of Fr from which the hull is built are copies of like elements' compounds, so a missing competing phase is likelier than usual.", "The gap of a halide in r²SCAN+rVV10 is typically 25 to 35% too narrow, by our tests."], "caution": "Some of these results are doubtful; see the notes after them.", "values": {"sites": {"Fr1": {"Vzz_1e21_V_per_m2": 12.4, "asymmetry": 0.78}, "Fr2": {"Vzz_1e21_V_per_m2": 5.38, "asymmetry": 0.52}, "La": {"Vzz_1e21_V_per_m2": -3.44, "asymmetry": 0.24, "isotope": "139La", "quadrupole_coupling_size_MHz": 17.1, "highest_NQR_line_MHz": 3.65}, "Cl1": {"Vzz_1e21_V_per_m2": -1.73, "asymmetry": 0.97, "isotope": "35Cl", "quadrupole_coupling_size_MHz": 3.42, "highest_NQR_line_MHz": 1.96}, "Cl2": {"Vzz_1e21_V_per_m2": 1.56, "asymmetry": 0.88, "Vzz_axis": "at 19° to its shortest bond (to La)", "isotope": "35Cl", "quadrupole_coupling_size_MHz": 3.08, "highest_NQR_line_MHz": 1.73}}}, "structure": {"cell": {"a": 9.58, "c": 7.912}, "sites": [["Fr", "2a", 0, 0, 0], ["Fr", "4j", 0.4115, 0.235, 0], ["La", "2c", 0, 0.5, 0], ["Cl", "4j", 0.2782, 0.5773, 0], ["Cl", "8k", 0.0667, 0.3035, 0.248]], "relaxed_in": "r²SCAN+rVV10", "starting_structure": "a guess, made by putting other elements into another crystal's structure, with its cell estimated from like compounds, by learned potentials and a fit to DFT's volumes"}, "ground_state": {"method": "r²SCAN+rVV10", "program": "dft", "energy_above_hull_meV_per_atom": 8, "magnetic_order": "none"}, "notes_on_the_results": {"notes": ["By Löwdin's projections, Cl1's p orbital along the axis of Vzz holds 1.90 electrons, and the two across it 1.86 each on average; Cl2's p orbital along the axis of Vzz holds 1.83 electrons, and the two across it 1.90 each on average. These counts move charge from anions to cations, so they compare only between sites with like neighbours, and to about 0.03 electron. In our tests an imbalance of under 0.2 electron followed the gradient poorly.", "Where the asymmetry is near 1, Vzz's sign and axis say little."]}, "run_times": {"this_property": ["r²SCAN+rVV10 single point with electric field gradients (20 atoms, 54 k-points): 27 s on 16 vCPUs (Intel Xeon).", "r²SCAN+rVV10 single point (20 atoms, 54 k-points): 29 s on 16 vCPUs (Intel Xeon).", "Together these used 15 vCPU-minutes."]}}